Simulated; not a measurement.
{"formula": "Y3Pt2Si4", "space_group": "C2/m", "property": "orbital make-up of the electronic states", "method": {"name": "r²SCAN, with Löwdin's projections of the states", "program": "our DFT code", "known_error": "In our tests on 61 crystals, our DFT code and VASP agreed within 0.05 eV on a centre and 1 point on a share nine times in ten, but another choice of orbitals often changes a share by 10 to 60% of itself, and typically moves a centre by 0.1 eV, or by 0.3 for an early metal's d and 0.7 for a metal's p."}, "notes": ["Our DFT code projects the states on free atoms' orbitals, made orthogonal by Löwdin's method, and our own script averages over energy, so counts and shares are approximate.", "A shell's centre is the mean energy of the middle 80% of its filled states, over all its element's atoms, and its marks are the means around their 10% and 90% points. Its count includes its share of the bonds, so a formally empty shell has one too.", "Energies are from the Fermi level, and states are counted down to −12 eV, or −17 for Y 4d and Si 3p. A shell may have gaps between its marks, so its centre is a mean and needn't be a level. Weight in a distant band can pull a mark far out, and the centre too.", "Densities of states are of both spins, and are converged to about 5%, except beside narrow peaks and in dips. Those at the Fermi level are averaged over about 0.1 eV, so beside a steep edge they take in its tail.", "The rest of the states lies in shells that aren't named, such as most elements' outer s, or in no orbital, as between the atoms. Most metals' empty p shells aren't projected on, so their neighbours' counts and shares take in part of that weight.", "The d shell of Y is wide enough to take in part of the neighbours' states, so its weight in the filled states and at the Fermi level can be too high.", "These states are calculated without spin–orbit coupling, which would split Pt 5d."], "caution": "The crystal's structure or ground state is in some doubt; see the notes after the results.", "values": {"filled_shells": {"Y 4d": {"electrons_per_atom": 2.0, "centre_eV": -2.65, "lower_mark_eV": -7.6, "upper_mark_eV": -0.3}, "Pt 5d": {"electrons_per_atom": 9.0, "centre_eV": -4.05, "lower_mark_eV": -5.7, "upper_mark_eV": -2.1}, "Si 3p": {"electrons_per_atom": 3.0, "centre_eV": -3.36, "lower_mark_eV": -6.8, "upper_mark_eV": -0.7}}, "states_at_the_fermi_level_per_eV_per_atom": 0.4, "mean_states_per_eV_per_atom_in_ranges_from_the_fermi_level": {"−1.5 to 0 eV": 0.53, "−0.3 to 0 eV": 0.47, "0 to 0.3 eV": 0.36, "0 to 1.5 eV": 0.35}, "shares_at_the_fermi_level_percent": {"Y 4d": 46, "Si 3p": 29, "Pt 5d": 12, "the rest": 13}, "states_at_the_fermi_level_per_eV_per_atom_of_its_element": {"Y 4d": 0.55, "Pt 5d": 0.21, "Si 3p": 0.26}}, "structure": {"cell": {"a": 10.804, "b": 4.108, "c": 8.152, "beta": 101.24}, "sites": [["Y", "2a", 0, 0, 0], ["Y", "4i", 0.3343, 0, 0.3344], ["Pt", "4i", 0.3912, 0, 0.7219], ["Si", "4i", 0.0534, 0, 0.3873], ["Si", "4i", 0.2759, 0, 0.9379]], "relaxed_in": "r²SCAN", "starting_structure": "a calculated one from the Alexandria database"}, "ground_state": {"method": "r²SCAN", "program": "our DFT code", "energy_above_hull_meV_per_atom": 9, "magnetic_order": "none"}, "notes_on_the_results": {"notes": ["Within 1.5 eV of the Fermi level the density of states, per eV and atom and averaged over about 0.1 eV, is highest (0.62) at −1.00 eV. Within 1.5 eV of the Fermi level it is lowest (0.27) at the upper end of that range.", "The remaining notes are on the crystal's structure and ground state.", "The crystal's relaxation moved far from the starting structure."]}, "run_times": {"this_property": ["Our DFT code, r²SCAN single point with density of states (9 atoms, 405 k-points, 2,601-point k-mesh for the density of states): 65 s on 16 vCPUs (Intel Xeon)."]}}